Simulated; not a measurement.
{"formula": "Mg2HfO4", "space_group": "C2/m", "property": "point defect", "of": {"defect": "interstitial H"}, "method": {"name": "r²SCAN supercell at one k-point, searched from several starting structures in PBEsol, corrected for its size, and set against HSE06's band edges", "program": "VASP 6.6.1, with our DFT code for the band edges and the permittivity, and pydefect 0.10.1 for the correction", "known_error": "Hydrogen's levels were 0.07 eV from measured ones on average in eight semiconductors, though in wide gaps it came out deep where a shallow state is also seen; formation energies were 0.5 eV off for Schottky and Frenkel pairs, nearly all in halides, and a like calculation of neutral oxygen vacancies was 0.8 eV off."}, "notes": ["Charges from +1 to −1 were calculated, in a supercell of 63 atoms whose images lie 9.8 Å apart. There, at one mean-value k-point, away from Γ, VASP relaxed twelve defect structures with PBEsol, and then, with r²SCAN, the best at each charge that the defect held. A relaxation stops, often at its first step in the second functional, once it is predicted to gain under 4 meV more in the first or 8 meV in the second, and that gain is counted. One that runs out of steps may have up to 50 meV left. The size correction (after Kumagai and Oba) uses a static permittivity of 5.6 to 19.1 by axis.", "Only its likeliest places were calculated, so a lower one may have been missed. Only the nearest neighbours are listed, so longer bonds may be left out. HSE06 often makes so wide a gap too narrow, by a few tenths of an eV or, in the widest, by over 2 eV, so levels may lie further from one edge or both than is given, and one just inside the true gap may be missed. The edges' error also passes into the formation energies of charged states, and of those with a shallow or localised carrier.", "The remaining notes are on the crystal's structure and ground state.", "The gap in r²SCAN is typically 20 to 30% too narrow, by our tests."], "caution": "Some of these results are doubtful; see the notes after them.", "structure": {"cell": {"a": 10.979, "b": 3.302, "c": 5.133, "beta": 106.39}, "sites": [["Mg", "4i", 0.3538, 0, 0.4777], ["Hf", "2a", 0, 0, 0], ["O", "4i", 0.1628, 0, 0.3217], ["O", "4i", 0.4478, 0, 0.2057]], "relaxed_in": "r²SCAN", "starting_structure": "a calculated one from the Alexandria database"}, "values": {"host_band_gap_eV": 5.49, "stable_charges": [1, -1], "transition_levels": [{"charges": "+1/-1", "above_valence_band_eV": 3.82, "below_conduction_band_eV": 1.66}], "formation_energy_with_fermi_level_at_valence_band_top_eV": {"+1": -2.18, "-1": 5.47}, "formation_energy_with_fermi_level_in_mid_gap_eV": 0.56, "growth_for_these_energies": {"favours_the_defect": "most", "chemical_potentials_from_elements_at_0_K_eV": {"H": -0.71}, "in_equilibrium_with": ["H₂ gas at 1000 K and 1 bar"]}}, "ground_state": {"method": "r²SCAN", "program": "our DFT code", "energy_above_hull_meV_per_atom": 90, "magnetic_order": "none"}, "notes_on_the_results": {"notes": ["Aligned by the mean electrostatic potential, HSE06's valence-band top lies 0.76 eV below r²SCAN's, and its conduction-band bottom 0.26 eV above r²SCAN's, whose gap is 4.46 eV with the supercell's settings. These values leave out spin–orbit coupling, which hardly changes the ground state's gap. Unless it is said below, a deep level stays put while those edges move, so its depth changes by that edge's shift.", "The level (+1/−1) takes more than one electron at once (negative U), and there the charge 0 lies 0.97 eV higher with its electron self-trapped (and its self-interaction taken out).", "At a charge of +1, it has 1 O at 0.98 Å. At a charge of −1, it has 1 Hf at 1.96 Å, 2 Mg at 2.07 Å and 2 O at 2.29 Å.", "These further numbers aren't settled. The distortion that traps the electron costs 1.26 eV, so that its light would peak at 3.53 eV.", "With the Fermi level at the valence-band top, the formation energy is 2.61 eV at a charge of 0. By these runs that charge is never stable.", "H₂ is taken as no richer than at 1000 K and 1 bar, and all else is at 0 K. Steam and hydrogen's other gaseous compounds are counted only as solids at 0 K, so in a crystal that hydrogen reduces easily the true formation energy is higher. With the Fermi level less than 2.18 eV above the valence-band top, or less than 0.02 eV below the conduction-band bottom, its energy is below zero, so it would form until it had pushed the Fermi level back."]}, "run_times": {"this_property": ["Our DFT code, r²SCAN single point (7 atoms, 120 k-points): 6 s on 4 vCPUs (AMD EPYC).", "Our DFT code, HSE06 single point with band energies (7 atoms, 72 k-points, bands at 1 k-point): 24 s on 16 vCPUs (AMD EPYC).", "Our DFT code, r²SCAN single point with band energies (7 atoms, 225 k-points, bands at 4 k-points): 8 s on 4 vCPUs (AMD EPYC).", "Our DFT code, r²SCAN DFPT Γ-point phonons, permittivity and Born charges with their ground state (7 atoms, 120 k-points, further k-points of its own for the field's response): 14 s on 16 vCPUs (AMD EPYC).", "pydefect, finite-size charge corrections, 15 runs: 2 to 3 s each on 4 vCPUs (AMD EPYC), summing to 43 s.", "Its runs, timed or not, include those on the perfect crystal, and any on an element, but not those behind its hull of competing phases."]}}